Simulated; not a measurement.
{"formula": "InSb", "space_group": "F-43m", "property": "the band gap in the modified Becke–Johnson potential, a semilocal stand-in for a hybrid", "method": {"name": "the mBJ potential, starting from the crystal as relaxed in r²SCAN+rVV10", "program": "VASP 6.6.1", "run_in": "mBJ", "in_general": "Tran and Blaha's potential (2009) is made for gaps. It is self-consistent on the ground state's structure and magnetic order, without spin–orbit coupling. In our tests against measured gaps, it erred by 0.2 eV without bias for 29 common s–p semiconductors, where r²SCAN was 0.55 too low. mBJ averaged 0.7 too low for wide-gap insulators, 0.4 for empty d shells and 1.3 for copper(I). Open d shells can be far off. VASP gives the potential and its levels, and our own scripts find the band edges.", "caveats": ["The authors of mBJ fitted its two parameters to the measured band gaps of 23 solids, and this crystal may have been among them."]}, "values": {"band_gap_in_mBJ_in_eV": 0.33, "excess_of_the_least_direct_gap_over_the_band_gap_in_mBJ_in_eV": 0}, "structure": {"cell": {"a": 6.522}, "sites": [["In", "4a", 0, 0, 0], ["Sb", "4c", 0.25, 0.25, 0.25]], "relaxed_in": "r²SCAN+rVV10", "starting_structure": "a measured one from the Crystallography Open Database"}, "notes_on_the_results": {"notes": ["Band gap in mBJ, by VASP, on the structure that r²SCAN+rVV10 gave: 0.33 eV, direct, at Γ.", "The potential's strength c, which follows from the cell's mean of |∇ρ|/ρ, is 1.21. Becke and Johnson's own potential has c = 1.", "Band gap in r²SCAN+rVV10 itself, by our DFT code in the ground state: 0.11 eV, direct, at Γ."]}, "run_times": {"this_calculation": ["VASP, mBJ ground state and band-edge search (2 atoms, 7×7×7 k-mesh): 52 s on 16 vCPUs (AMD EPYC)."]}}